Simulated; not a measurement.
{"formula": "Li2YNpTe4", "space_group": "P2/m", "property": "effective masses", "method": {"name": "r²SCAN+rVV10 without spin–orbit coupling or phonons, as the bare bands' conductivity masses, averaged over each edge's carriers at 300 K", "program": "The DFT code and BoltzTraP2 26.3.1", "known_error": "We have no test on magnets or on f bands, whose masses depend strongly on the functional."}, "notes": ["A carrier's mass is the harmonic mean over directions.", "The distance to the next band is the least at one k-point, among the states within 0.1 eV of the edge.", "The moments are held in their order, which a real crystal may have lost at 300 K. Another order, even of nearly the same energy, can halve or double a heavy mass.", "Values are capped at 50 mₑ. A heavier mass is only rough, and the interpolation's noise can make it far too light.", "In reality an actinide's 5f bands are much changed by spin–orbit coupling and by correlation, which are left out, so the figures for any edge that is made of them are only a rough guide.", "The remaining notes are on the crystal's structure and ground state.", "A partly filled 5f shell has several states in r²SCAN, and a calculation can end in one that is up to 0.1 eV per atom above the lowest, with another gap and another ranking of the magnetic orders.", "The ground state's moments on neptunium are the spins alone, without the orbital moments that spin–orbit coupling brings. The real moments on neptunium, and their order, may be quite different, or they may vanish.", "Spin–orbit coupling, which is left out, splits the 5f bands of neptunium, and may change the band gap markedly.", "With moments on an open 5f shell, the gap in r²SCAN+rVV10 was typically one to two thirds of HSE06's in our tests, both without spin–orbit coupling, which may narrow them.", "r²SCAN+rVV10 can choose the wrong magnetic order, or give one to a crystal that really has none."], "caution": "Some of these results are doubtful; see the notes after them.", "structure": {"cell": {"a": 7.468, "b": 4.38, "c": 7.582, "beta": 109.77}, "sites": [["Li", "1a", 0, 0, 0], ["Li", "1f", 0, 0.5, 0.5], ["Y", "1e", 0.5, 0.5, 0], ["Np", "1g", 0.5, 0, 0.5], ["Te", "2m", 0.2433, 0, 0.7534], ["Te", "2n", 0.2405, 0.5, 0.2413]], "relaxed_in": "r²SCAN+rVV10", "starting_structure": "a calculated one from the Alexandria database"}, "values": {"electron_mass_mₑ": 0.42, "electron_masses_by_direction_mₑ": {"along b": 0.31, "at 10° from the normal to the ab plane": 0.46, "at 10° from a": 0.59}, "electron_density_of_states_mass_mₑ": 0.93, "effective_density_of_conduction_states_at_300_K_per_cm3": 2.2e+19, "distance_to_the_next_conduction_band_of_its_spin_eV": 0.01, "hole_mass_mₑ": 0.61, "hole_masses_by_direction_mₑ": {"along b": 0.22, "along c": 3.9, "normal to the bc plane": "over 50"}, "hole_density_of_states_mass_mₑ": 1.6, "effective_density_of_valence_states_at_300_K_per_cm3": 5.1e+19, "distance_to_the_next_valence_band_of_its_spin_eV": 0.09}, "ground_state": {"method": "r²SCAN+rVV10", "program": "dft", "energy_above_hull_meV_per_atom": 11, "magnetic_order": "antiferromagnetic", "kind_of_order_is_decided_in_this_method": false}, "notes_on_the_results": {"notes": ["Holes: 0.22 mₑ along b, 3.90 along c and 170 normal to the bc plane, with a harmonic mean of 0.61. Their density-of-states mass, with all bands and valleys, is 1.60 mₑ. At the edge's own wavevector, the next band of its spin lies 0.15 eV lower. Among the states within 0.1 eV of the edge, that vertical distance falls to about 0.09 eV.", "The gap of these bands, 0.64 eV, is well under HSE06's, 1.26, so a light band's mass is probably too light.", "The magnetic cell is twice as large as the crystal's primitive cell. That folds the bands, so the next band can be the same one, brought from another wavevector.", "The remaining notes are on the crystal's structure and ground state.", "Its orders lie further apart than couplings of spins could put them, mostly by their fillings of the 5f orbitals, so the order is in doubt."]}, "run_times": {"this_property": ["r²SCAN+rVV10 single point with band energies, 6 runs (16 atoms, 100 k-points, spin-polarised): from 72 s (bands at 39 k-points) to 5.0 min (bands at 320 k-points) on 16 vCPUs, summing to 16 min.", "BoltzTraP2, band interpolation and Boltzmann transport (16 atoms, 10 bands, 687 irreducible k-points): 31 s on 4 vCPUs (AMD EPYC).", "Together these used 4.2 vCPU-hours."]}}